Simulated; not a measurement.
{"formula": "Fe2HfAl", "space_group": "Fm-3m", "property": "magnetic moments under pressure", "method": {"name": "r²SCAN, from cells of slightly less and more volume with the shape and atoms relaxed, at 0 K", "program": "dft", "known_error": "In our tests of r²SCAN on three strongly magnetic metals, the net moment's fall with pressure was within 12% of the measured one in two of them, but three times too small in YFe₂, and in 29 crystals whose d ln m/d ln V was 1 or more, another meta-GGA found no magnetic order in half, and typically differed by a factor of two in the rest."}, "notes": ["The values leave out spin–orbit coupling.", "The remaining notes are on the crystal's structure and ground state.", "r²SCAN puts the magnetic metals Cr, Fe and Co too low in energy beside many of their compounds, so one that has been made can seem unstable, most of all where that element is among its competing phases.", "r²SCAN can give a metal moments that are too large, or that the real one lacks, and can choose the wrong order."], "caution": "The crystal's structure or ground state is in some doubt; see the notes after the results.", "values": {"log_moment_slope_with_log_volume": 1.69, "hydrostatic_bulk_modulus_GPa": 118}, "structure": {"cell": {"a": 6.128}, "sites": [["Fe", "8c", 0.25, 0.25, 0.25], ["Hf", "4a", 0, 0, 0], ["Al", "4b", 0.5, 0.5, 0.5]], "relaxed_in": "r²SCAN", "starting_structure": "a calculated one from the Alexandria database"}, "ground_state": {"method": "r²SCAN", "program": "dft", "energy_above_hull_meV_per_atom": 156, "magnetic_order": "antiferromagnetic"}, "notes_on_the_results": {"notes": ["With 2% less and more volume (steps of 0.02 in ln V), and the shape and atoms relaxed, in the same magnetic order, the pressure changes by +2.42 and −2.31 GPa, which is a bulk modulus of 118 GPa.", "The integral of the spin density's size, which is 1.26 μB per atom, changes by −3.57% when squeezed and by +3.18% when stretched, so d ln m/d ln V is 1.69.", "The remaining notes are on the crystal's structure and ground state.", "In its magnetic order, a distortion strains the crystal by up to 1.9%, which is averaged out in the structure that is given."]}, "run_times": {"this_property": ["r²SCAN relaxation in a fixed cell, 5 runs (8 atoms, 768 k-points, spin-polarised, 1 step): 8 to 21 s each on 16 vCPUs, summing to 66 s."]}}